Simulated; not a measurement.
{"formula": "C34H22S4", "space_group": "C2/m", "property": "electric field gradients and quadrupole couplings", "method": {"name": "r²SCAN+rVV10", "program": "dft", "known_error": "In our tests on 74 crystals, 83 quadrupole couplings of various elements lay typically 10% from the measured ones, and within 25% four times in five, though small ones can be far off."}, "notes": ["The gradients are for atoms at rest. Vzz is the tensor's principal value of largest size. A coupling is the size of eQVzz/h, for the isotope's tabulated quadrupole moment Q (Stone, IAEA, INDC(NDS)-0833, 2021). A site's number counts its element's sites in the structure's order.", "Our tests had no ²H. Where water or a CH₃, NH₃ or NH₄ group turns, a measured coupling is an average, and can be far smaller."], "caution": "The crystal's structure or ground state is in some doubt; see the notes after the results.", "structure": {"cell": {"a": 10.385, "b": 20.991, "c": 6.042, "beta": 100.13}, "sites": [["C", "4g", 0, 0.1089, 0], ["C", "4g", 0, 0.2421, 0], ["C", "4g", 0, 0.3132, 0], ["C", "8j", 0.073, 0.3432, 0.1887], ["C", "8j", 0.0688, 0.142, 0.8588], ["C", "8j", 0.0694, 0.2082, 0.8603], ["C", "8j", 0.1419, 0.3125, 0.3815], ["C", "8j", 0.1831, 0.4185, 0.4921], ["C", "8j", 0.201, 0.3533, 0.5464], ["C", "8j", 0.2323, 0.467, 0.6427], ["H", "4g", 0, 0.0573, 0], ["H", "8j", 0.1226, 0.1165, 0.7482], ["H", "8j", 0.1241, 0.2342, 0.7525], ["H", "8j", 0.1435, 0.2612, 0.3952], ["H", "8j", 0.2186, 0.0532, 0.1994], ["H", "8j", 0.256, 0.3387, 0.7079], ["S", "8j", 0.0904, 0.4256, 0.2232]], "relaxed_in": "r²SCAN+rVV10", "starting_structure": "a measured one from the Crystallography Open Database"}, "values": {"sites": {"C1": {"Vzz_1e21_V_per_m2": 2.81, "asymmetry": 0.24}, "C2": {"Vzz_1e21_V_per_m2": 2.43, "asymmetry": 0.59}, "C3": {"Vzz_1e21_V_per_m2": 1.2, "asymmetry": 0.39}, "C4": {"Vzz_1e21_V_per_m2": -2.21, "asymmetry": 0.24}, "C5": {"Vzz_1e21_V_per_m2": 3.11, "asymmetry": 0.06}, "C6": {"Vzz_1e21_V_per_m2": 2.86, "asymmetry": 0.14}, "C7": {"Vzz_1e21_V_per_m2": 2.23, "asymmetry": 0.49}, "C8": {"Vzz_1e21_V_per_m2": -2.38, "asymmetry": 0.07}, "C9": {"Vzz_1e21_V_per_m2": 2.27, "asymmetry": 0.47}, "C10": {"Vzz_1e21_V_per_m2": 2.03, "asymmetry": 0.37}, "H1": {"Vzz_1e21_V_per_m2": 2.93, "asymmetry": 0.05, "isotope": "2H", "quadrupole_coupling_size_MHz": 0.202, "highest_NQR_line_MHz": 0.155}, "H2": {"Vzz_1e21_V_per_m2": 2.86, "asymmetry": 0.06, "isotope": "2H", "quadrupole_coupling_size_MHz": 0.197, "highest_NQR_line_MHz": 0.151}, "H3": {"Vzz_1e21_V_per_m2": 2.91, "asymmetry": 0.06, "isotope": "2H", "quadrupole_coupling_size_MHz": 0.201, "highest_NQR_line_MHz": 0.154}, "H4": {"Vzz_1e21_V_per_m2": 2.92, "asymmetry": 0.06, "isotope": "2H", "quadrupole_coupling_size_MHz": 0.202, "highest_NQR_line_MHz": 0.154}, "H5": {"Vzz_1e21_V_per_m2": 2.83, "asymmetry": 0.12, "isotope": "2H", "quadrupole_coupling_size_MHz": 0.195, "highest_NQR_line_MHz": 0.152}, "H6": {"Vzz_1e21_V_per_m2": 2.86, "asymmetry": 0.07, "isotope": "2H", "quadrupole_coupling_size_MHz": 0.197, "highest_NQR_line_MHz": 0.152}, "S": {"Vzz_1e21_V_per_m2": 17.7, "asymmetry": 0.77, "Vzz_axis": "at 43° to its shortest bond (to C)", "isotope": "33S", "quadrupole_coupling_size_MHz": 29.8, "highest_NQR_line_MHz": 16.3}}}, "ground_state": {"method": "r²SCAN+rVV10", "program": "dft", "energy_above_hull_meV_per_atom": 201, "magnetic_order": "none"}, "notes_on_the_results": {"notes": ["By Löwdin's projections, S's p orbital along the axis of Vzz holds 0.98 electrons, and the two across it 1.52 each on average. These counts move charge from anions to cations, so they compare only between sites with like neighbours, and to about 0.03 electron. In our tests such counts followed large changes of a gradient, but not always those of about 10%.", "The remaining notes are on the crystal's structure and ground state.", "In our tests on crystals of molecules, so narrow a gap in r²SCAN+rVV10 was typically 25 to 40% narrower than HSE06's, which may itself be too narrow."]}, "run_times": {"this_property": ["r²SCAN+rVV10 single point with electric field gradients (60 atoms, 60 k-points): 23 s on 16 vCPUs (AMD EPYC).", "r²SCAN+rVV10 single point (60 atoms, 60 k-points): 31 s on 16 vCPUs (AMD EPYC).", "Together these used 14 vCPU-minutes."]}}